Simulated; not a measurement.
{"formula": "CeMn2SnO6", "space_group": "R3", "property": "relaxed structure and formation energy", "method": {"name": "r²SCAN+U (U = 1 eV on Ce and 1.7 eV on Mn)", "program": "dft", "known_error": "On oxides and halides of Ce and uranium in our tests, it missed measured formation enthalpies by 0.04 eV per atom on average."}, "notes": ["A learned potential took the relaxation's first steps, and DFT finished it. No distortion of lower symmetry was looked for, except any that an order of spins or orbitals brings, so the crystal may be unstable against one.", "The values with spin–orbit coupling rest on a further run, with no atom moved and the spins started along c. All the others leave it out.", "The hull is built from a list of measured and predicted phases of these elements, in the same method. Most of those were relaxed by a learned potential and then loosely by DFT, which in a few left the potential's cell as it was.", "The energies of the metals with a U, and of O₂, F₂ and Cl₂, each have a shift that is fitted to measured formation enthalpies.", "A label such as Mn1 counts that element's sites, in the structure's order.", "The formation energy is relative to Ce's fitted energy, Mn's fitted energy, grey Sn and O₂'s fitted energy.", "Our list of phases has no other structure of this formula, so none was compared.", "The formation energy isn't corrected for spin–orbit coupling.", "In our tests on oxides of divalent Mn or Ni, the gap in r²SCAN with a U was mostly too narrow, by up to 1.8 eV.", "r²SCAN+U can choose the wrong magnetic order, or give one to a crystal that really has none."], "structure": {"cell": {"a": 5.501, "c": 14.687}, "sites": [["Ce", "3a", 0, 0, 0], ["Mn", "3a", 0, 0, 0.2157], ["Mn", "3a", 0, 0, 0.7224], ["Sn", "3a", 0, 0, 0.5074], ["O", "9b", 0.0103, 0.3643, 0.7742], ["O", "9b", 0.0473, 0.6725, 0.2684]], "relaxed_in": "r²SCAN+U (U = 1 eV on Ce and 1.7 eV on Mn)", "before_relaxation": {"source": "a calculated one from the Alexandria database", "space_group": "R3", "cell": {"a": 5.556, "c": 14.872}, "sites": [["Ce", "3a", 0, 0, 0], ["Mn", "3a", 0, 0, 0.2136], ["Mn", "3a", 0, 0, 0.7191], ["Sn", "3a", 0, 0, 0.5062], ["O", "9b", 0.0122, 0.3661, 0.7729], ["O", "9b", 0.0447, 0.6695, 0.2678]]}}, "values": {"formation_energy_eV_per_atom": -2.445, "energy_above_hull_meV_per_atom": 78, "band_gap_eV": 1.22, "gap_is_direct": true, "least_direct_gap_eV": 1.22, "density_g_per_cm3": 6.01, "volume_Å3_per_atom": 12.83, "magnetic_order": "ferrimagnetic", "kind_of_order_is_decided_in_this_method": true, "net_moment_μB_per_formula_unit": 0.0, "band_gap_with_spin_orbit_eV": 1.13, "dimensions_of_bonding": 3, "is_polar": true, "nearest_neighbours_Å": {"Sn–O": 2.06, "Mn–O": 2.09, "Ce–O": 2.21}, "neighbours": {"Ce": "6 O (3 at 2.21 and 3 at 2.34 Å) [CeO₆ octahedron, angles 79 to 103°]", "Mn1": "6 O (3 at 2.09 and 3 at 2.34 Å) [MnO₆ octahedron, uneven bonds, angles 79 to 107°]", "Mn2": "6 O (3 at 2.12 and 3 at 2.38 Å) [MnO₆ octahedron, uneven bonds, angles 71 to 108°]", "Sn": "6 O (3 at 2.06 and 3 at 2.11 Å) [SnO₆ octahedron, angles 82 to 99°]", "O1": "1 Sn at 2.06 Å, 2 Mn at 2.12 and 2.34 Å and 1 Ce at 2.34 Å", "O2": "2 Mn at 2.09 and 2.38 Å, 1 Sn at 2.11 Å and 1 Ce at 2.21 Å"}, "shortest_distances_of_other_pairs_Å": {"Mn–Sn": 3.16, "Ce–Mn": 3.17, "Ce–Sn": 3.94, "Mn–Mn": 3.95}, "lowest_mixture_of_other_formulas": [{"formula": "Mn2SnO4", "space_group": "Imma", "share_of_atoms": 0.7, "formation_energy_eV_per_atom": -1.989, "structure_is_from": "the Materials Project"}, {"formula": "CeO2", "space_group": "Fm-3m", "share_of_atoms": 0.3, "formation_energy_eV_per_atom": -3.768, "structure_is_from": "the Materials Project"}], "energy_above_that_mixture_meV_per_atom": 78}, "notes_on_the_results": {"notes": ["Through its 6 O, Ce shares a face with 1 Mn, edges with 3 Mn, and corners with 3 Mn and 6 Sn. Through its 6 O, Mn1 shares a face with 1 Ce, edges with 3 Sn, and corners with 3 Ce and 6 Mn (Mn–O–Mn 125 to 131°). Through its 6 O, Mn2 shares a face with 1 Sn, edges with 3 Ce, and corners with 6 Mn (Mn–O–Mn 125 to 131°) and 3 Sn. Through its 6 O, Sn shares a face with 1 Mn, edges with 3 Mn, and corners with 6 Ce and 3 Mn.", "The relaxed crystal is itself among the listed phases, one from Alexandria.", "Its opposed Mn moments are equal, as in an antiferromagnet, and it counts as ferrimagnetic only because no symmetry relates their sites.", "Occupations of the f and d shells' natural orbitals, out of 1 for each spin, with U = 1 eV on Ce and 1.7 eV on Mn: Ce, majority 0.12, 0.11 × 2, 0.06, 0.04 × 2, 0.01 and minority 0.10 × 3, 0.04 × 2, 0.03, 0.01; Mn1, majority 0.99 × 3, 0.98 × 2 and minority 0.09 × 2, 0.03 × 3; Mn2, majority 0.99 × 3, 0.98 × 2 and minority 0.09 × 2, 0.04, 0.03 × 2.", "The band gap is direct, at the zone-boundary point k = (0.5, 0, 0.5). Both edges of the gap belong to the spin of the positive moments. The conduction bands are as low at the zone-boundary point k = (0, 0, 1.5), to within 0.01 eV. Here k is in the reciprocal axes of the conventional cell."]}, "run_times": {"relaxation_and_ground_state": ["The learned potential PET-OMat, first guess at the structure, which DFT may not use (10 atoms): 7 s on 4 vCPUs (Intel Xeon).", "r²SCAN+U single point, 14 runs (spin-polarised): from 11 s (10 atoms, 98 k-points, light settings) to 67 s (10 atoms, 7×7×7 k-mesh) on 4 vCPUs, summing to 8.2 min.", "r²SCAN+U relaxation, 2 runs (10 atoms, spin-polarised): 83 s (162 k-points, 2 steps) and 2.2 min (4×4×4 k-mesh, 9 steps) on 4 vCPUs (Intel Xeon).", "r²SCAN+U single point with band energies, 3 runs (10 atoms, spin-polarised): from 40 s (4×4×4 k-mesh, bands at 15 k-points) to 65 s (7×7×7 k-mesh, bands at 91 k-points) on 4 vCPUs, summing to 2.7 min.", "r²SCAN+U+SOC single point with band energies (10 atoms, 4×4×4 k-mesh, bands at 15 k-points): 80 s on 4 vCPUs (AMD EPYC 9R45).", "Together these used 64 vCPU-minutes."]}}